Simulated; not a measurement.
{"formula": "SrAgIn4", "space_group": "Cmcm", "property": "optical response and colour of a metal", "method": {"name": "r²SCAN", "program": "dft", "known_error": "In our tests on 21 metals, its reflectance near 633 nm missed the measured one by 4 percentage points in the median, but by 19 to 28 in copper, TiN and AuAl₂, and in an earlier test by 38 in VN."}, "notes": ["The spectrum is that of independent particles, without local fields or spin–orbit coupling. The free electrons' damping isn't calculated, but taken as 0.1 eV. The transitions between bands are smeared by 0.1 eV, and their lifetimes, which would smooth peaks and dips, are left out.", "A reflectance is a flat surface's at normal incidence, and the colour is that of its mirror reflection in daylight. They and ε are means over polarisations. The film is free-standing and has that mean ε, and the sunlight is AM1.5G. The sphere is far smaller than the wavelength, and a value for a range is a mean over photon energy.", "The lowest plasmon is taken as the first energy at which ε₁ rises through zero with an ε₂ under 2, or under 5 if that zero is sharp. The strongest peak of energy loss can lie far higher. Over 8 eV ε₁ often grazes zero, so the plasmon can be many eV wide, and another zero could have counted. Its energy hasn't been tested against measurement."], "structure": {"cell": {"a": 4.666, "b": 17.394, "c": 7.658}, "sites": [["Sr", "4c", 0, 0.3764, 0.25], ["Ag", "4c", 0, 0.7272, 0.25], ["In", "4a", 0, 0, 0], ["In", "4c", 0, 0.566, 0.25], ["In", "8f", 0, 0.179, 0.0526]], "relaxed_in": "r²SCAN", "starting_structure": "a calculated one from the Alexandria database"}, "values": {"unscreened_plasma_energy_of_free_electrons_eV": 4.62, "least_unscreened_plasma_energy_over_polarisations_eV": 4.18, "polarisation_of_plasmon_and_onset": "along a", "lowest_plasmon_eV": 11.03, "interband_onset_eV": null, "reflectance_percent": {"450 nm": 69, "550 nm": 72, "633 nm": 74, "650 nm": 74}, "permittivity_at_633_nm": {"ε1": -19, "ε2": 21}, "interband_ε2": {"0.5 eV": 114, "0.75 eV": 79, "1 eV": 64, "1.25 eV": 48, "1.5 eV": 37, "2 eV": 20, "3 eV": 10, "5 eV": 2.9}, "plasmonic_quality_−ε1/ε2_at_633_nm": 0.86, "colour_CIELAB": {"L*": 88, "a*": 0, "b*": 3, "C*": 3}, "sunlight_absorbed_by_an_opaque_piece_percent": 26, "daylight_through_a_10_nm_film_percent": 21, "width_of_hyperbolic_range_eV": 0.0, "absorption_of_a_small_sphere_in_water_um2_per_um3": {"400 to 700 nm": 13, "700 to 1350 nm": 2.8}, "mean_interband_ε2_from_800_to_2500_nm": 65}, "ground_state": {"method": "r²SCAN", "program": "dft", "energy_above_hull_meV_per_atom": 6, "magnetic_order": "none"}, "notes_on_the_results": {"notes": ["The free electrons' plasma energy is 4.62 eV (5.2 along a, 4.4 along b and 4.2 along c). The plasmon is given for light polarised along a, where the crystal conducts best. With the transitions between bands, the lowest plasmon lies at 11.03 eV, where that polarisation's ε₁ rises through zero and ε₂, with the free electrons' part, is 0.40.", "For light polarised along a, the ε₂ of the transitions between bands is already over 1 at 0.3 eV, the lowest energy that is looked at, so no onset is given. A clear window, in which it stays under 1 just above the plasmon, is looked for only where the plasmon lies under 5 eV.", "At 633 nm, depending on the polarisation, it reflects 76% along a, 76% along b and 69% along c, a contrast of 8 points by the unrounded values.", "The absorption of a small sphere of it in water has no strong, clear peak between 0.5 and 5 eV, but rises to 174 μm² per μm³ by 5 eV. The sphere's plasmon needs ε₁ near −3.5 and a small ε₂."]}, "run_times": {"this_property": ["r²SCAN single point with independent-particle optics (12 atoms, 240 k-points, 120-point k-mesh for the optics, 179 bands, k·p interpolation between the k-points): 2.4 min on 4 vCPUs (AMD EPYC)."]}}